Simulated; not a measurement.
{"formula": "MoO3", "space_group": "Pnma", "property": "point defect", "of": {"defect": "interstitial H"}, "method": {"name": "HSE06 supercell at one k-point, with the atoms relaxed from where r²SCAN+rVV10 left them after a search in PBEsol, and corrected for its size, with r²SCAN+rVV10's changes of energy in a larger supercell of 256 atoms", "program": "VASP 6.6.1, with our DFT code for the band gap and the permittivities, and pydefect 0.10.1 for the correction", "known_error": "This sort of defect wasn't checked systematically, but donors' levels deeper than 0.1 eV were 0.3 eV from measured ones on average, and anion vacancies' 0.5 eV; those tests had no larger supercell and no relaxation in the hybrid."}, "notes": ["Charges from +1 to −1 were calculated, in a supercell of 128 atoms whose images lie 10.7 Å apart. There, at one mean-value k-point, away from Γ, VASP relaxed 20 defect structures with PBEsol, and then, with r²SCAN+rVV10, the best at each charge that the defect held. A relaxation stops, often at its first step in the second functional, once it is predicted to gain under 4 meV more in the first or 8 meV in the second, and that gain is counted. One that runs out of steps may have up to 50 meV left. The size correction (after Kumagai and Oba) uses a static permittivity of 7 to 29 by axis.", "Only its likeliest places were calculated, so a lower one may have been missed. Only the nearest neighbours are listed, so longer bonds may be left out.", "In such a compound of Mo, HSE06's gap may be too wide as well as too narrow, and the levels' depths err with it.", "The remaining notes are on the crystal's structure and ground state.", "A real form can lie above another if it is made at high pressure or temperature. DFT can also misrank two forms, as r²SCAN puts rutile above anatase, and hcp Co above bcc.", "The gap in r²SCAN+rVV10 is typically 20 to 30% too narrow, by our tests."], "caution": "The crystal's structure or ground state is in some doubt; see the notes after the results.", "structure": {"cell": {"a": 13.767, "b": 3.677, "c": 3.906}, "sites": [["Mo", "4c", 0.105, 0.25, 0.0779], ["O", "4c", 0.0889, 0.25, 0.5206], ["O", "4c", 0.2256, 0.25, 0.0345], ["O", "4c", 0.4338, 0.25, 0.4999]], "relaxed_in": "r²SCAN+rVV10", "starting_structure": "a measured one from the Crystallography Open Database"}, "values": {"host_band_gap_eV": 3.54, "stable_charges": [1, 0], "further_charges_may_be_stable": true, "transition_levels": [{"charges": "+1/0", "above_valence_band_eV": 2.48, "below_conduction_band_eV": 1.06}], "capture_of_a_carrier": {"charge_before": 0, "captures": "hole", "zero_phonon_line_eV": 2.48, "relaxation_energy_eV": 0.58, "mean_phonon_energy_meV": 86, "huang_rhys_factor": 6.8, "classical_barrier_to_nonradiative_capture_eV": 1.54, "emission_peak_if_radiative_eV": 1.9, "emission_width_at_300_K_eV": 0.55}}, "ground_state": {"method": "r²SCAN+rVV10", "program": "our DFT code", "energy_above_hull_meV_per_atom": 24, "magnetic_order": "none"}, "notes_on_the_results": {"notes": ["VASP then relaxed the perfect cell and four of the defect's structures in HSE06, on the same lattice but without dispersion forces. The perfect cell's atoms moved by up to 0.06 Å, which gained 0.97 eV, and the defect's structures were given the same moves beforehand. The valence-band top is the perfect cell's highest level, moved by r²SCAN's step from its k-point to the true top. The gap of 3.54 eV is HSE06's by our DFT code on r²SCAN's structure, plus the 0.27 eV by which relaxing widened it at the cell's k-point.", "With r²SCAN+rVV10, VASP also relaxed the states that are stable or nearly so in a larger supercell, of 256 atoms whose images lie 15.6 Å apart, and corrected them likewise. That changed their energies by −0.01 eV at +1 and +0.06 eV at 0. HSE06 wasn't run in that cell, and its energies at those charges are given the same changes.", "As the Fermi level rises through the gap, the defect's charge goes from +1 to 0. (+1/0) lies 2.48 eV above the valence-band top and 1.06 eV below the conduction-band bottom. No negative state was found to be stable in the gap (but no starting structure put a second electron into the first one's distortion).", "Counting from the valence-band top, the study from r²SCAN+rVV10's energies, in HSE06's gap of 3.27 eV on r²SCAN's structure, has (+1/0) at 2.14 eV. That study's energy at a charge of 0 isn't plain r²SCAN's, whose self-interaction tends to spread a carrier. The trapped electron's energy is taken from its orbital, as calculated in the same structure without that carrier.", "At a charge of +1, it has 1 O at 1.00 Å. At a charge of 0, with one unpaired electron and 68% of the atoms' spin on two Mo, it has 1 O at 0.98 Å.", "At a charge of −1 the run of a structure that isn't among the stable ones in r²SCAN didn't finish soundly, and is left out.", "The defect's own relaxation in HSE06 gained 0.02 eV at +1 and 0.06 eV at 0. With self-interaction taken out, the study in r²SCAN traps an electron 1.14 eV from the conduction-band bottom, at a charge of 0. Methods can differ by half an eV or more on such a carrier, even on one structure.", "From H₂ gas at 1000 K and 1 bar, whatever else that would form, H⁺ costs −2.25 eV with the Fermi level at the valence-band top.", "At a charge of 0 the defect can capture a hole from the valence-band top, which frees 2.48 eV. The atoms then move, by 2.0 amu^½ Å in mass-weighted distance, and give 0.58 eV to phonons, so the emission peaks at 1.90 eV. Of that relaxation, 0.14 eV is the correction for the cell's size, mostly for the ions' polarisation beyond it. The motion and its forces are only those within the cell. By the forces that set off that motion, the phonons' mean energy is 86 meV, and so the Huang–Rhys factor is 6.8. That makes the band 0.53 eV wide at half its height in the cold, and 0.55 eV at 300 K. The two states' parabolas cross 1.5 eV up, which is the classical barrier to capture without light. Any error in HSE06's gap passes into these energies. Stiff modes rule the phonons' mean energy, so the Huang–Rhys factor is a lower bound. In our one test, HSE06 put the emission of C in GaN 0.6 eV too low.", "The remaining notes are on the crystal's structure and ground state.", "The crystal lies 24 meV per atom above another structure of this formula, in space group P2_1/c."]}, "run_times": {"this_property": ["Our DFT code, r²SCAN single point, 2 runs (16 atoms): 12 s (50 k-points) and 14 s (196 k-points) on 4 vCPUs (Intel Xeon).", "Our DFT code, r²SCAN single point with band energies, 3 runs (16 atoms): from 7 s (50 k-points, bands at 8 k-points) to 12 s (120 k-points, bands at 4 k-points) on 4 vCPUs, summing to 29 s.", "Our DFT code, HSE06 single point with band energies (16 atoms, 50 k-points, bands at 5 k-points): 41 s on 16 vCPUs (AMD EPYC).", "Our DFT code, r²SCAN DFPT Γ-point phonons, permittivity and Born charges with their ground state (16 atoms, 50 k-points, further k-points of its own for the field's response): 2.6 min on 4 vCPUs (Intel Xeon Platinum 8488C).", "pydefect, finite-size charge corrections, 30 runs: 2 to 6 s each on 4 vCPUs (AMD EPYC), summing to 1.8 min.", "Its runs, timed or not, include those on the perfect crystal, and the semilocal search for the defect's structures."]}}